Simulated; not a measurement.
{"formula": "CuAgAu4", "space_group": "C2/m", "property": "optical response and colour of a metal", "method": {"name": "r²SCAN", "program": "dft", "known_error": "In our tests on 21 metals, its reflectance near 633 nm missed the measured one by 4 percentage points in the median, but by 19 to 28 in copper, TiN and AuAl₂, and in an earlier test by 38 in VN."}, "notes": ["The spectrum is that of independent particles, without local fields or spin–orbit coupling. The free electrons' damping isn't calculated, but taken as 0.1 eV. The transitions between bands are smeared by 0.1 eV, and their lifetimes, which would smooth peaks and dips, are left out.", "A reflectance is a flat surface's at normal incidence, and the colour is that of its mirror reflection in daylight. They and ε are means over polarisations. The film is free-standing and has that mean ε, and the sunlight is AM1.5G. The sphere is far smaller than the wavelength, and a value for a range is a mean over photon energy.", "r²SCAN puts the filled d bands of Au too high, so any transitions from them begin too low, in a true metal by some tenths of an eV.", "The lowest plasmon is taken as the first energy at which ε₁ rises through zero with an ε₂ under 2, or under 5 if that zero is sharp."], "values": {"unscreened_plasma_energy_of_free_electrons_eV": 7.97, "least_unscreened_plasma_energy_over_polarisations_eV": 7.59, "polarisation_of_plasmon_and_onset": "none, as they are those of the mean ε", "lowest_plasmon_eV": null, "interband_onset_eV": null, "reflectance_percent": {"450 nm": 46, "550 nm": 63, "633 nm": 81, "650 nm": 85}, "permittivity_at_633_nm": {"ε1": -10, "ε2": 4.2}, "interband_ε2": {"0.5 eV": 48, "0.75 eV": 28, "1 eV": 12, "1.25 eV": 5.3, "1.5 eV": 2.8, "2 eV": 3.8, "3 eV": 7.0, "5 eV": 4.7}, "plasmonic_quality_−ε1/ε2_at_633_nm": 2.5, "colour_CIELAB": {"L*": 84, "a*": 6, "b*": 17, "C*": 19}, "sunlight_absorbed_by_an_opaque_piece_percent": 21, "daylight_through_a_10_nm_film_percent": 51, "width_of_hyperbolic_range_eV": 0.0, "absorption_of_a_small_sphere_in_water_um2_per_um3": {"400 to 700 nm": 33, "700 to 1350 nm": 1.0}, "mean_interband_ε2_from_800_to_2500_nm": 16}, "structure": {"cell": {"a": 9.115, "b": 4.011, "c": 5.745, "beta": 108.73}, "sites": [["Cu", "2a", 0, 0, 0], ["Ag", "2c", 0, 0, 0.5], ["Au", "4i", 0.3331, 0, 0.1639], ["Au", "4i", 0.3402, 0, 0.6771]], "relaxed_in": "r²SCAN", "starting_structure": "a calculated one from the Alexandria database"}, "ground_state": {"method": "r²SCAN", "program": "dft", "energy_above_hull_meV_per_atom": 29, "magnetic_order": "none"}, "notes_on_the_results": {"notes": ["The free electrons' plasma energy is 7.97 eV (8.4 along a, 7.9 perpendicular to the ab plane and 7.6 along b). The mean ε₁ first rises through zero at 5.75 eV, but with an ε₂ of 3.9 that is too damped to count as a plasmon. With such a loss a zero counts only if its width is under a fifth of its energy, and this one's width is more than that energy. The mean ε has no plasmon up to 23 eV.", "Up to 8 eV, the mean ε₂ of the transitions between bands has a local peak of 7.3 at 3.4 eV. It is already over 1 at 0.3 eV, the lowest energy that is looked at, so no onset is given.", "At 633 nm, depending on the polarisation, the reflectance runs from 78 to 83%, a contrast of 4 points by the unrounded values.", "The absorption of a small sphere of it in water has no strong, clear peak between 0.5 and 5 eV, but rises to 84 μm² per μm³ by 5 eV. The sphere's plasmon needs ε₁ near −3.5 and a small ε₂.", "From 5.69 eV to 5.85 eV, ε₁ is negative for one polarisation and positive for another. But to count as hyperbolic it has to be larger in size than ε₂ in both, and no such range is 0.05 eV wide. Within that stretch it comes nearest at 5.78 eV, where ε is −0.09 + 3.9i at 3° from c and 0.10 + 3.9i nearly perpendicular to the bc plane."]}, "run_times": {"this_property": ["r²SCAN single point with independent-particle optics (6 atoms, 576 k-points, 90 bands, k·p interpolation between the k-points): 1.9 min on 4 vCPUs (AMD EPYC)."]}}